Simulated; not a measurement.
{"formula": "C2H5LiO2", "space_group": "Pbca", "property": "orbital make-up of the electronic states", "method": {"name": "r²SCAN+rVV10, with Löwdin's projections of the states", "program": "our DFT code", "known_error": "In our tests on 61 crystals, our DFT code and VASP agreed within 0.05 eV on a centre and 1 point on a share nine times in ten, but another choice of orbitals often changes a share by 10 to 60% of itself, and typically moves a centre by 0.1 eV, or by 0.3 for an early metal's d and 0.7 for a metal's p."}, "notes": ["Our DFT code projects the states on free atoms' orbitals, made orthogonal by Löwdin's method, and our own script averages over energy, so counts and shares are approximate.", "A shell's centre is the mean energy of the middle 80% of its filled states, over all its element's atoms, and its marks are the means around their 10% and 90% points. Its count includes its share of the bonds, so a formally empty shell has one too.", "What a shell has below the lowest energy that is counted, as in the 2s bands of N, O and F, is left out, so its count can be short.", "Energies are from the valence-band top, and states are counted down to −12 eV. A shell may have gaps between its marks, so its centre is a mean and needn't be a level. Weight in a distant band can pull a mark far out, and the centre too.", "The shares of the highest filled and the lowest empty state are means over any states that are degenerate with them. Those within 0.3 eV can differ, since a flatter band nearby can outweigh that state.", "The remaining notes are on the crystal's structure and ground state.", "The gap in r²SCAN+rVV10 is typically 20 to 30% too narrow, by our tests."], "caution": "Some of these results are doubtful; see the notes after them.", "values": {"filled_shells": {"H 1s": {"electrons_per_atom": 0.7, "centre_eV": -5.05, "lower_mark_eV": -9.5, "upper_mark_eV": -0.7}, "C 2p": {"electrons_per_atom": 2.7, "centre_eV": -5.14, "lower_mark_eV": -8.1, "upper_mark_eV": -1.8}, "O 2p": {"electrons_per_atom": 4.9, "centre_eV": -2.83, "lower_mark_eV": -7.2, "upper_mark_eV": -0.3}}, "shares_within_0.3_eV_of_the_valence_band_top_percent": {"O 2p": 74, "C 2p": 12, "H 1s": 12, "the rest": 3}, "shares_within_0.3_eV_of_the_conduction_band_bottom_percent": {"H 1s": 38, "C 2p": 17, "O 2p": 2, "the rest": 42}, "shares_of_the_highest_filled_state_percent": {"O 2p": 74, "C 2p": 13, "H 1s": 11, "the rest": 2}, "shares_of_the_lowest_empty_state_percent": {"H 1s": 31, "C 2p": 19, "O 2p": 2, "the rest": 48}}, "structure": {"cell": {"a": 5.013, "b": 7.895, "c": 15.76}, "sites": [["Li", "8c", 0.1274, 0.1411, 0.0136], ["H", "8c", 0.0788, 0.5204, 0.2925], ["H", "8c", 0.1268, 0.7353, 0.1972], ["H", "8c", 0.1628, 0.1065, 0.4222], ["H", "8c", 0.1917, 0.6327, 0.8319], ["H", "8c", 0.2127, 0.1132, 0.6316], ["C", "8c", 0.1023, 0.6874, 0.6393], ["C", "8c", 0.1244, 0.063, 0.8466], ["O", "8c", 0.0571, 0.7123, 0.0671], ["O", "8c", 0.1584, 0.5319, 0.4225]], "relaxed_in": "r²SCAN+rVV10", "starting_structure": "a measured one from the Crystallography Open Database"}, "ground_state": {"method": "r²SCAN+rVV10", "program": "our DFT code", "energy_above_hull_meV_per_atom": 166, "magnetic_order": "none"}, "notes_on_the_results": {"notes": ["The rest of the states lies in shells that aren't named, such as most elements' outer s, or in no orbital, as between the atoms. At the conduction-band bottom it is so large that the named shells are a poor description. Most metals' empty p shells aren't projected on, so their neighbours' counts and shares take in part of that weight."]}, "run_times": {"this_property": ["Our DFT code, r²SCAN+rVV10 single point with density of states (80 atoms, 60 k-points, 308-point k-mesh for the density of states): 85 s on 16 vCPUs (AMD EPYC)."]}}